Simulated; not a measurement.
{"formula": "Y3ScPd4", "space_group": "Pmmm", "property": "electric field gradients and quadrupole couplings", "method": {"name": "r²SCAN", "program": "our DFT code", "known_error": "In our tests on 74 crystals, 83 quadrupole couplings of various elements lay typically 10% from the measured ones, and within 25% four times in five, though small ones can be far off."}, "notes": ["The gradients are for atoms at rest. Vzz is the tensor's principal value of largest size. A coupling is the size of eQVzz/h, for the isotope's tabulated quadrupole moment Q (Stone, IAEA, INDC(NDS)-0833, 2021). A site's number counts its element's sites in the structure's order."], "caution": "Some of these results are doubtful; see the notes after them.", "values": {"sites": {"Y1": {"Vzz_1e21_V_per_m2": -1.25, "asymmetry": 0.58}, "Y2": {"Vzz_1e21_V_per_m2": 1.0, "asymmetry": 0.28}, "Sc": {"Vzz_1e21_V_per_m2": -0.88, "asymmetry": 0.97, "Vzz_axis": "along a", "isotope": "45Sc", "quadrupole_coupling_size_MHz": 4.71, "highest_NQR_line_MHz": 0.907}, "Pd1": {"Vzz_1e21_V_per_m2": 1.73, "asymmetry": 0.13, "isotope": "105Pd", "quadrupole_coupling_size_MHz": 27.6, "highest_NQR_line_MHz": 8.24}, "Pd2": {"Vzz_1e21_V_per_m2": -4.93, "asymmetry": 0.54, "isotope": "105Pd", "quadrupole_coupling_size_MHz": 78.7, "highest_NQR_line_MHz": 22.5}, "Pd3": {"Vzz_1e21_V_per_m2": -1.82, "asymmetry": 0.41, "isotope": "105Pd", "quadrupole_coupling_size_MHz": 29.0, "highest_NQR_line_MHz": 8.43}}}, "structure": {"cell": {"a": 3.448, "b": 4.872, "c": 9.784}, "sites": [["Y", "1a", 0, 0, 0], ["Y", "2r", 0, 0.5, 0.2555], ["Sc", "1c", 0, 0, 0.5], ["Pd", "1f", 0.5, 0.5, 0], ["Pd", "1h", 0.5, 0.5, 0.5], ["Pd", "2s", 0.5, 0, 0.2688]], "relaxed_in": "r²SCAN", "starting_structure": "a calculated one from the Alexandria database"}, "ground_state": {"method": "r²SCAN", "program": "our DFT code", "energy_above_hull_meV_per_atom": 39, "magnetic_order": "none"}, "notes_on_the_results": {"notes": ["At Sc, a coarser mesh of k-points changes the gradient by 6%.", "The gradient at Pd1, Pd2 and Pd3 is what is left of large parts that cancel. In our repeats of gradients over 0.3 × 10²¹ V/m² that passed our other checks, our DFT code's and VASP's sizes differed by over a quarter at 3 of 36 sites of Pd and 12 of 55 of Pt.", "At Y1, Y2, Pd1, Pd2 and Pd3, a coarser mesh of k-points may change the gradient by up to a quarter, or by 0.04 × 10²¹ V/m² where it is small.", "Where the asymmetry is near 1, Vzz's sign and axis say little."]}, "run_times": {"this_property": ["Our DFT code, r²SCAN single point with electric field gradients, 2 runs (8 atoms): 15 s (1,120 k-points) and 26 s (2,304 k-points) on 16 vCPUs (AMD EPYC)."]}}